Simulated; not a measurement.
{"formula": "MnC2O4·2H2O", "space_group": "C2/c", "property": "refractive index and optical absorption", "method": {"name": "r²SCAN+U+rVV10 by independent particles, moved to HSE06's gap, without excitons, local fields, phonons or spin–orbit coupling", "program": "dft", "known_error": "We have no test on magnets, and in our tests on 54 other crystals with direct gaps over 1.2 eV, it missed the refractive index measured below the gap by 3% on average."}, "notes": ["In a magnet one shift for all transitions is crude, and those within an ion's own shell, which colour many such crystals, are missing. Local fields would lower the index and the absorption most for light polarised perpendicular to its chains.", "The onsets share the error of HSE06's gap. In our tests on eight chalcogenides of divalent manganese, HSE06 missed the measured gap by 0.3 eV on average, and was about 1 eV too narrow in the one oxide.", "The remaining notes are on the crystal's structure and ground state.", "In our tests on oxides of divalent Mn or Ni, the gap in r²SCAN with a U was mostly too narrow, by up to 1.8 eV.", "r²SCAN+U+rVV10 can choose the wrong magnetic order, or give one to a crystal that really has none."], "structure": {"cell": {"a": 11.062, "b": 5.664, "c": 9.366, "beta": 124.23}, "sites": [["Mn", "4e", 0, 0.0549, 0.25], ["H", "8f", 0.1774, 0.1636, 0.1474], ["H", "8f", 0.2236, 0.3822, 0.6508], ["C", "8f", 0.0513, 0.444, 0.8503], ["O", "8f", 0.0884, 0.3589, 0.4245], ["O", "8f", 0.0892, 0.2464, 0.9229], ["O", "8f", 0.1929, 0.0577, 0.2388]], "relaxed_in": "r²SCAN+U+rVV10 (U = 1.7 eV on Mn)", "starting_structure": "a measured one from the Crystallography Open Database"}, "values": {"refractive_index_at_long_wavelengths": 1.62, "electronic_permittivity": 2.61, "refractive_index_at_589_nm": 1.63, "refractive_index_at_589_nm_by_polarisation": {"at 4° from a": 1.5, "nearly perpendicular to the ab plane": 1.62, "along b": 1.78}, "birefringence_at_long_wavelengths": 0.261, "birefringence_at_589_nm": 0.277, "abbe_number": 44, "onset_of_direct_absorption_at_1_per_μm_eV": 3.97, "onset_above_band_gap_eV": 0.16, "onset_of_direct_absorption_at_10_per_μm_eV": 5.5, "direct_absorption_at_589_nm_per_μm": 0, "efficiency_of_an_ideal_solar_cell_0.5_μm_thick_by_direct_absorption_percent": 0.0}, "ground_state": {"method": "r²SCAN+U+rVV10", "program": "dft", "energy_above_hull_meV_per_atom": 49, "magnetic_order": "antiferromagnetic"}, "notes_on_the_results": {"notes": ["Every transition is moved up by 1.25 eV, which makes the least direct gap 3.82 eV, as in HSE06. That is also its band gap, to within 0.02 eV.", "The transition across r²SCAN+U+rVV10's least direct gap is forbidden or nearly so: its Kane energy 2|p|²/m is under 0.01 eV. The first transition at that point whose mean Kane energy is 1 eV or more lies 2.79 eV higher.", "Some polarisation reaches 1 per μm at 3.93 eV, and each has done so by 5.38 eV. But they don't all reach it at once until 5.81 eV.", "Up to 11 eV, the mean ε₂, smoothed, has 6 peaks, of which the lowest in energy and the most prominent are 0.33 at 4.2 eV, 1.0 at 5.7 eV, 2.2 at 6.7 eV and 2.7 at 9.8 eV.", "The remaining notes are on the crystal's structure and ground state.", "Its volume ends 7% smaller than in the measured structure from which it began. The calculation leaves out thermal and zero-point expansion."]}, "run_times": {"this_property": ["HSE06 single point with band energies (52 atoms, 18 k-points, bands at 7 k-points, spin-polarised): 97 s on 16 vCPUs (AMD EPYC).", "r²SCAN+U+rVV10 single point with independent-particle optics, 2 runs (52 atoms, 96 k-points, spin-polarised): 91 s (1 k-point for the optics, 92 empty bands) and 64 min (141 empty bands) on 16 vCPUs (AMD EPYC).", "Together these used 18 vCPU-hours."]}}